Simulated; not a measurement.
{"formula": "BiIn3S4", "space_group": "Cc", "property": "point defect", "of": {"defect": "Sn on In's site", "site": ["In", "4a", 0.0297, 0.3911, 0.7802]}, "method": {"name": "HSE06 supercell at one k-point, with the atoms held where r²SCAN+rVV10 left them after a search in PBEsol, and corrected for its size", "program": "VASP 6.6.1, with our DFT code for the band gap and the permittivities, and pydefect 0.10.1 for the correction", "known_error": "Twenty donors' levels were 0.13 eV from measured ones on average, but the eight deeper than 0.1 eV were 0.3 off and the worst 1.2."}, "notes": ["Charges from +1 to −1 were calculated, in a supercell of 48 atoms whose images lie 10.4 Å apart. There, at one mean-value k-point, away from Γ, VASP relaxed 13 defect structures with PBEsol, and then, with r²SCAN+rVV10, the best at each charge that the defect held. A relaxation stops, often at its first step in the second functional, once it is predicted to gain under 4 meV more in the first or 8 meV in the second, and that gain is counted. One that runs out of steps may have up to 50 meV left. The size correction (after Kumagai and Oba) uses a static permittivity of 15 to 21 by axis. Of three sites it is on the one that is lowest at a charge of +1, by 0.16 and 0.53 eV in PBEsol. Its other charges were started only there, and on another site its levels may differ.", "Only the nearest neighbours are listed, so longer bonds may be left out.", "A shallow level's depth isn't the hybrid's own, since the model takes its mass and permittivity from the study in r²SCAN.", "The remaining notes are on the crystal's structure and ground state.", "With spin–orbit coupling a gap in r²SCAN+rVV10 is usually too narrow, so it needn't be nearer the real one than the gap without."], "caution": "Some of these results are doubtful; see the notes after them.", "structure": {"cell": {"a": 13.401, "b": 7.148, "c": 8.696, "beta": 102.54}, "sites": [["Bi", "4a", 0, 0.0901, 0], ["In", "4a", 0.0297, 0.3911, 0.7802], ["In", "4a", 0.278, 0.0822, 0.6333], ["In", "4a", 0.3022, 0.3843, 0.287], ["S", "4a", 0.1734, 0.3974, 0.6315], ["S", "4a", 0.1995, 0.0974, 0.3321], ["S", "4a", 0.3701, 0.2204, 0.0705], ["S", "4a", 0.453, 0.2276, 0.7365]], "relaxed_in": "r²SCAN+rVV10", "starting_structure": "a calculated one from the Alexandria database"}, "values": {"host_band_gap_eV": 1.2, "stable_charges": [1, 0], "transition_levels": [{"charges": "+1/0", "above_valence_band_eV": 1.19, "below_conduction_band_eV": 0.01, "kind": "shallow donor"}]}, "ground_state": {"method": "r²SCAN+rVV10", "program": "our DFT code", "energy_above_hull_meV_per_atom": 118, "magnetic_order": "none"}, "notes_on_the_results": {"notes": ["VASP then ran HSE06 on two of the defect's structures and on the perfect cell, with the atoms held. Those are the states that were stable in r²SCAN or might become so, and the hybrid hasn't tested any other charge. The valence-band top is the perfect cell's highest level, moved by r²SCAN's step from its k-point to the true top, and the gap of 1.2 eV is HSE06's by our DFT code. These values leave out spin–orbit coupling, which narrows the ground state's gap by 0.13 eV.", "As the Fermi level rises through the gap, the defect's charge goes from +1 to 0. (+1/0) is shallow: no deeper state of its electron was found, and a hydrogen-like model with a calculated band mass of 0.25 free-electron masses binds it by roughly 0.011 eV. No negative state was found to be stable in the gap.", "Counting from the valence-band top, the study from r²SCAN+rVV10's energies, in the same gap, has (+1/0) shallow, about 0.011 eV from the conduction-band bottom by a hydrogen-like model.", "At a charge of +1, it has 3 S at 2.55 to 2.63 Å, where In had 3 S at 2.54 to 2.62 Å and 1 Bi at 2.96 Å (of which 1 Bi is now 3.33 Å away).", "At a charge of −1 the extra electrons spread widely from each of the search's usual starting structures that settled in PBEsol, whose conduction band lies too low. So four distorted starting structures were relaxed again at a k-point where that band lies 0.29 eV higher. None gave a settled structure with those electrons localised in the gap. A DX centre isn't ruled out.", "The remaining notes are on the crystal's structure and ground state.", "Spin–orbit coupling narrows the gap in r²SCAN+rVV10 little, if at all. In our tests on such compounds of Pb, Bi or Po, that gap was typically 20 to 30% narrower than HSE06's, which may itself be too wide."]}, "run_times": {"this_property": ["Our DFT code, r²SCAN single point, 2 runs (16 atoms): 21 s (30 k-points) and 37 s (120 k-points) on 4 vCPUs (Intel Xeon).", "Our DFT code, r²SCAN single point with band energies, 3 runs (16 atoms): from 15 s (48 k-points, bands at 4 k-points) to 47 s (72 k-points, bands at 22 k-points) on 4 vCPUs, summing to 1.8 min.", "Our DFT code, HSE06 single point with band energies (16 atoms, 36 k-points, bands at 1 k-point): 1.9 min on 16 vCPUs (AMD EPYC).", "Our DFT code, r²SCAN DFPT Γ-point phonons, permittivity and Born charges with their ground state (16 atoms, 72 k-points, 180-point k-mesh for the density and further k-points of its own for the field's response): 5.4 min on 16 vCPUs (Intel Xeon).", "pydefect, finite-size charge corrections, 13 runs: 2 s each on 4 vCPUs, summing to 26 s.", "Its runs, timed or not, include those on the perfect crystal, and the semilocal search for the defect's structures."]}}